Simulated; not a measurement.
{"material": "amorphous SiO₂/largely crystalline HfO₂ with an oxide layer of 50% B and 50% Ba, at 10.9×10¹⁴ cations/cm²", "family": "thinner and thicker dipole layers between amorphous silica and largely crystalline hafnia", "design": {"dopant": "B", "codopant": "Ba", "share": 50, "cations": 12}, "added_cations_1e14_per_cm2": {"B": 5.44, "Ba": 5.44}, "method": "Learned potentials made this structure. NEP89 quenched the two films, and PET-MAD relaxed them, and then, with every mass set to 25 u, melted the middle of the stack at 5000 K, held it at 3200 K for 4.5 ps, cooled it to 1400 K in 9 ps and then to 100 K, and relaxed it. r²SCAN at 500 eV (PAW, Γ point, dipole correction) then relaxed it for up to 12 steps, towards 0.12 eV/Å. Atoms tagged 0 stayed where the potentials put them, and those tagged 2 moved as one body. The undoped stacks' and crystalline oxides' values were calculated beforehand in the DFT code, with the same PAW files. A threshold shift is the vacuum step of a blank, which is the same stack with a layer of HfO₂, less this stack's. The blank's layer has as many cations as this one. What HSE06 adds to the blank is taken from a blank with eight. No cell was tested for whether bonds still join the silica to the hafnia.", "check_against_measurements": "At this dose the method failed its check. With La, Al and Y, mean shifts from the blank were 0.37 V off, where predicting no shift gives 0.29, though the three came out in the measured order. From the stack with no layer, which wasn't the check's zero, they were 0.20 V off. The measured values were interpolated or scaled from other doses, and the other elements and quantities are unchecked at this one. No measured shift was compared for B. No measured shift was compared for Ba.", "limits": "There is no silicon channel, gate metal or fixed charge, and the layer was put at the interface by hand. The potentials have no explicit long-range electrostatics. PET-MAD's energies favour large dipoles more than r²SCAN's do, so it probably exaggerates differences between layers. The slab's free faces can set its gap. The melt's height is fixed by an assumed volume for each oxide, which the added thickness mostly repeats.", "note": "This is one small glass. Its step scatters from glass to glass by 0.6 to 1.2 V, depending on the layer, so only the mean of many is a prediction. A state's shares are as the DFT code divides it among the atoms, and another division would give other shares.", "zero_of_the_shifts": "The blank only adds HfO₂ to HfO₂, which should shift nothing, yet its vacuum step lies 0.41 ± 0.05 V from that of the stack with no layer, for an unknown cause. So the zero of these shifts is unsure by about that much, and those from the blank were mostly more negative than the measured ones.", "threshold_shift_of_all_cells_V": {"mean": -1.171, "standard_error": 0.091, "cells": 126, "mean_from_the_stack_with_no_layer": -0.758}, "r2SCAN": {"vacuum_step_hafnia_less_silica_eV": -0.313, "slab_gap_eV": 4.191, "highest_filled_state_shares": {"Si": 0.01, "O": 0.93, "Hf": 0.01, "B": 0.04, "Ba": 0.01}, "lowest_empty_state_shares": {"Si": 0.16, "O": 0.69, "Hf": 0.01, "B": 0.02, "Ba": 0.12}, "threshold_shift_V": -1.763, "largest_force_left_eV_per_angstrom": 0.071, "dopants": {"B": {"effective_coordination_number": 2.91, "oxygen_bond_angstrom": 1.371, "share_of_its_oxygens_on_Si": 0.25, "share_of_its_oxygens_on_Hf": 0.44}, "Ba": {"effective_coordination_number": 5.65, "oxygen_bond_angstrom": 2.723, "share_of_its_oxygens_on_Si": 0.31, "share_of_its_oxygens_on_Hf": 0.5}}, "Si_O_Si_bridges": 45, "oxygens_on_one_Si": 7, "O_O_bonds": 0}, "structure_from_the_learned_potentials": {"cell_angstrom": [10.5, 10.5, 30.0], "elements": "Si Si Si O O Si O Si O O O O O Si O Si O Si O O O Si O O Si O O O O O Si Si Si O Si Si O Si O O O O Si O Si O O O O O Si Si O O O Si Si O O O Si O O Si O O O O O O O O Hf O O O Hf O O O O O O O O O O O Hf Hf O O O O Hf O Hf Hf Hf Hf Hf O O O O Hf O Hf O Hf Hf O O O O Hf O O Hf O Hf Hf Hf O O Hf Hf O Hf Hf O O O O Hf O O O O O O O O O O O O O O B O O O B B O B Ba Ba O Ba O O Ba O O B Ba B Ba O", "tags": "100000100111101010100010000011111100110000011010001111111110111101101000122212212212222111111221112121211212122211211122211221112212212111221221111111111111111111111111111", "positions_angstrom": [[3.321, 4.789, 10.794], [4.351, 6.326, 8.675], [2.448, 8.462, 7.826], [2.838, 4.144, 5.986], [7.627, 9.33, 5.129], [5.653, 1.527, 7.576], [5.146, 0.778, 8.946], [7.677, 0.293, 5.823], [6.146, 0.677, 6.256], [9.592, 5.716, 12.671], [9.297, 6.929, 15.103], [3.962, 6.201, 10.246], [2.97, 4.919, 12.426], [7.079, 5.138, 5.929], [8.423, 10.422, 11.725], [1.261, 4.443, 6.236], [2.909, 0.781, 10.371], [0.442, 7.311, 6.177], [4.509, 9.204, 10.511], [1.574, 8.473, 6.443], [0.241, 3.421, 5.435], [9.214, 2.897, 5.751], [0.433, 0.371, 11.11], [8.537, 1.519, 5.092], [8.112, 7.9, 5.759], [5.745, 7.101, 8.517], [7.882, 7.853, 7.38], [10.353, 6.924, 7.628], [9.734, 4.494, 10.113], [9.543, 9.136, 9.559], [10.363, 7.739, 9.154], [9.493, 10.458, 10.476], [9.134, 5.852, 10.877], [1.613, 3.948, 14.328], [7.291, 6.694, 8.369], [4.309, 4.074, 6.665], [5.445, 7.311, 12.293], [8.852, 5.678, 14.137], [3.362, 9.729, 8.174], [4.557, 2.524, 6.977], [8.149, 4.062, 5.367], [8.451, 0.153, 7.241], [8.473, 1.536, 8.109], [10.43, 6.933, 10.631], [3.938, 10.364, 9.532], [7.405, 5.312, 7.52], [1.404, 8.35, 9.075], [3.285, 7.091, 7.741], [7.002, 2.208, 8.179], [9.685, 7.836, 5.324], [6.934, 6.746, 12.529], [1.546, 1.54, 10.832], [8.43, 6.722, 9.511], [4.006, 2.738, 13.595], [9.1, 4.338, 14.985], [7.537, 9.662, 12.845], [4.74, 8.804, 12.088], [8.932, 1.208, 9.61], [3.416, 8.903, 12.945], [4.376, 4.826, 8.099], [2.649, 3.448, 13.153], [7.491, 5.707, 11.411], [1.814, 4.873, 10.205], [0.673, 4.07, 9.411], [0.984, 4.418, 7.856], [7.877, 8.087, 12.663], [4.198, 3.507, 10.608], [9.368, 2.627, 7.349], [9.801, 8.042, 17.182], [7.318, 6.586, 5.194], [1.026, 5.926, 5.598], [5.529, 4.662, 5.739], [1.377, 9.89, 20.799], [3.879, 6.34, 23.085], [6.366, 1.094, 24.844], [3.879, 9.839, 23.087], [6.609, 2.754, 20.803], [6.409, 6.34, 22.888], [1.162, 6.336, 22.908], [0.169, 6.368, 19.244], [6.365, 4.591, 24.842], [3.567, 1.086, 24.905], [3.838, 5.183, 17.462], [8.806, 8.088, 24.908], [1.121, 4.586, 24.865], [6.366, 8.096, 24.838], [9.136, 2.833, 23.093], [5.323, 9.572, 16.113], [6.797, 9.866, 20.663], [4.045, 8.17, 19.646], [5.284, 8.065, 21.266], [0.253, 9.478, 19.114], [6.645, 1.818, 14.226], [6.408, 9.847, 22.884], [2.418, 6.337, 24.488], [0.366, 3.44, 16.33], [1.407, 6.291, 20.86], [1.396, 8.808, 17.493], [10.253, 1.085, 23.388], [1.326, 2.727, 20.741], [7.659, 9.838, 24.472], [2.592, 1.015, 20.866], [1.163, 9.838, 22.907], [7.778, 4.39, 20.529], [5.395, 6.594, 19.189], [2.418, 2.836, 24.488], [2.769, 9.783, 19.002], [10.25, 4.585, 23.39], [7.823, 8.08, 21.082], [7.659, 6.338, 24.475], [2.418, 9.837, 24.488], [9.135, 9.836, 23.091], [0.006, 8.063, 21.274], [1.257, 10.319, 16.459], [6.41, 2.836, 22.885], [3.968, 4.434, 19.569], [7.948, 9.414, 18.945], [3.273, 7.634, 17.458], [7.658, 2.834, 24.474], [3.566, 8.087, 24.904], [4.997, 4.59, 23.369], [9.421, 4.724, 19.368], [6.673, 6.358, 20.716], [1.163, 2.831, 22.906], [3.881, 2.838, 23.089], [9.279, 8.034, 19.595], [4.064, 1.073, 19.383], [2.859, 2.789, 19.197], [4.996, 8.091, 23.366], [4.998, 1.089, 23.368], [2.536, 8.097, 20.991], [1.122, 8.088, 24.865], [8.805, 4.584, 24.906], [5.262, 4.657, 21.195], [10.252, 8.087, 23.39], [5.299, 9.769, 19.313], [0.115, 1.019, 21.256], [5.234, 1.099, 21.167], [1.122, 1.089, 24.865], [8.808, 1.084, 24.907], [10.47, 2.996, 19.303], [9.136, 6.337, 23.096], [3.565, 4.589, 24.903], [8.088, 6.437, 19.132], [7.801, 10.202, 14.358], [2.502, 4.522, 20.997], [2.844, 6.258, 19.243], [7.212, 5.939, 13.948], [0.957, 2.485, 9.661], [5.644, 0.236, 16.678], [5.396, 2.908, 19.201], [1.795, 2.399, 12.19], [6.958, 0.794, 16.357], [7.131, 0.818, 14.933], [10.223, 7.465, 16.005], [4.742, 1.04, 17.33], [9.642, 4.05, 16.247], [3.191, 0.282, 14.92], [6.901, 7.781, 17.01], [8.932, 4.285, 17.374], [9.356, 1.019, 18.067], [2.564, 2.582, 16.021], [7.72, 1.185, 20.39], [5.06, 3.318, 15.993], [10.473, 4.7, 21.255], [5.94, 9.891, 12.52], [1.55, 3.297, 15.589], [5.945, 2.282, 11.727], [3.291, 6.336, 17.885], [1.502, 7.068, 12.98], [1.046, 7.534, 15.727]]}, "structure_after_r2SCAN": {"cell_angstrom": [10.5, 10.5, 30.0], "elements": "Si Si Si O O Si O Si O O O O O Si O Si O Si O O O Si O O Si O O O O O Si Si Si O Si Si O Si O O O O Si O Si O O O O O Si Si O O O Si Si O O O Si O O Si O O O O O O O O Hf O O O Hf O O O O O O O O O O O Hf Hf O O O O Hf O Hf Hf Hf Hf Hf O O O O Hf O Hf O Hf Hf O O O O Hf O O Hf O Hf Hf Hf O O Hf Hf O Hf Hf O O O O Hf O O O O O O O O O O O O O O B O O O B B O B Ba Ba O Ba O O Ba O O B Ba B Ba O", "tags": "100000100111101010100010000011111100110000011010001111111110111101101000122212212212222111111221112121211212122211211122211221112212212111221221111111111111111111111111111", "positions_angstrom": [[3.448, 4.626, 10.699], [4.351, 6.326, 8.675], [2.448, 8.462, 7.826], [2.838, 4.144, 5.986], [7.627, 9.33, 5.129], [5.653, 1.527, 7.576], [5.202, 0.72, 8.924], [7.677, 0.293, 5.823], [6.146, 0.677, 6.256], [9.686, 5.486, 12.446], [9.495, 6.545, 14.9], [3.944, 6.129, 10.225], [3.239, 4.706, 12.341], [7.079, 5.138, 5.929], [8.467, 10.219, 11.587], [1.261, 4.443, 6.236], [3.011, 0.62, 10.414], [0.442, 7.311, 6.177], [4.664, 9.046, 10.379], [1.574, 8.473, 6.443], [0.241, 3.421, 5.435], [9.214, 2.897, 5.751], [0.484, 0.292, 11.024], [8.537, 1.519, 5.092], [8.112, 7.9, 5.759], [5.745, 7.101, 8.517], [7.882, 7.853, 7.38], [10.353, 6.924, 7.628], [9.774, 4.328, 9.986], [9.588, 9.079, 9.452], [10.431, 7.697, 9.129], [9.547, 10.384, 10.389], [9.178, 5.677, 10.75], [1.921, 3.75, 14.243], [7.291, 6.694, 8.369], [4.309, 4.074, 6.665], [5.558, 7.04, 12.132], [8.996, 5.352, 13.917], [3.362, 9.729, 8.174], [4.557, 2.524, 6.977], [8.149, 4.062, 5.367], [8.451, 0.153, 7.241], [8.473, 1.536, 8.109], [10.472, 6.778, 10.499], [4.036, 10.264, 9.521], [7.405, 5.312, 7.52], [1.453, 8.322, 9.096], [3.285, 7.091, 7.741], [7.002, 2.208, 8.179], [9.685, 7.836, 5.324], [7.034, 6.459, 12.38], [1.642, 1.42, 10.767], [8.374, 6.661, 9.543], [4.265, 2.469, 13.356], [9.286, 3.946, 14.621], [7.649, 9.372, 12.687], [4.865, 8.534, 11.935], [8.952, 1.178, 9.596], [3.506, 8.595, 12.727], [4.376, 4.826, 8.099], [2.904, 3.236, 13.04], [7.545, 5.359, 11.296], [1.881, 4.692, 10.245], [0.75, 3.942, 9.38], [0.984, 4.418, 7.856], [7.991, 7.796, 12.456], [4.353, 3.389, 10.398], [9.368, 2.627, 7.349], [10.114, 7.693, 16.878], [7.318, 6.586, 5.194], [1.026, 5.926, 5.598], [5.529, 4.662, 5.739], [1.794, 9.522, 20.362], [4.322, 5.969, 22.633], [6.81, 0.722, 24.392], [4.322, 9.468, 22.634], [7.027, 2.385, 20.35], [6.852, 5.969, 22.435], [1.605, 5.965, 22.456], [0.589, 5.995, 18.79], [6.809, 4.22, 24.389], [4.01, 0.715, 24.453], [4.239, 4.813, 17.033], [9.249, 7.716, 24.455], [1.564, 4.215, 24.412], [6.809, 7.725, 24.385], [9.579, 2.462, 22.641], [5.695, 9.238, 15.71], [7.21, 9.511, 20.217], [4.462, 7.809, 19.21], [5.71, 7.702, 20.806], [0.65, 9.125, 18.698], [7.037, 1.525, 13.916], [6.851, 9.476, 22.431], [2.861, 5.966, 24.036], [0.463, 2.814, 15.903], [1.828, 5.94, 20.41], [1.769, 8.387, 17.11], [10.697, 0.714, 22.935], [1.742, 2.371, 20.293], [8.102, 9.467, 24.02], [3.016, 0.64, 20.429], [1.606, 9.467, 22.455], [8.2, 4.016, 20.115], [5.818, 6.242, 18.73], [2.861, 2.464, 24.035], [3.163, 9.388, 18.558], [10.694, 4.213, 22.938], [8.238, 7.719, 20.656], [8.102, 5.966, 24.022], [2.861, 9.466, 24.036], [9.578, 9.464, 22.639], [0.441, 7.684, 20.826], [1.555, 9.832, 16.007], [6.854, 2.465, 22.433], [4.377, 4.074, 19.145], [8.338, 9.051, 18.521], [3.658, 7.247, 16.97], [8.102, 2.463, 24.022], [4.009, 7.716, 24.452], [5.44, 4.218, 22.916], [9.833, 4.354, 18.96], [7.092, 5.994, 20.271], [1.606, 2.46, 22.453], [4.325, 2.467, 22.637], [9.676, 7.674, 19.171], [4.461, 0.709, 18.97], [3.268, 2.432, 18.775], [5.439, 7.72, 22.914], [5.442, 0.718, 22.915], [2.971, 7.73, 20.562], [1.565, 7.717, 24.413], [9.248, 4.213, 24.453], [5.689, 4.292, 20.735], [10.695, 7.716, 22.938], [5.706, 9.419, 18.859], [0.544, 0.657, 20.796], [5.668, 0.734, 20.723], [1.566, 0.718, 24.412], [9.252, 0.712, 24.454], [10.903, 2.653, 18.843], [9.579, 5.966, 22.643], [4.008, 4.218, 24.45], [8.503, 6.064, 18.72], [8.062, 9.852, 14.176], [2.93, 4.176, 20.563], [3.262, 5.913, 18.8], [7.352, 5.669, 13.806], [1.083, 2.35, 9.556], [5.953, -0.113, 16.321], [5.801, 2.536, 18.741], [1.923, 2.282, 12.102], [7.232, 0.547, 16.084], [7.447, 0.528, 14.676], [10.492, 7.038, 15.746], [4.983, 0.657, 16.912], [9.819, 3.576, 15.868], [3.509, -0.007, 14.599], [7.237, 7.43, 16.624], [9.165, 3.867, 17.008], [9.79, 0.652, 17.633], [2.762, 2.153, 15.778], [8.142, 0.83, 19.936], [5.423, 2.946, 15.74], [10.903, 4.327, 20.802], [6.044, 9.59, 12.45], [1.758, 2.878, 15.353], [6.244, 2.255, 11.519], [3.692, 5.971, 17.438], [1.666, 6.774, 12.798], [1.302, 7.003, 15.44]]}, "run_times": ["melt and quench of 2 cells with the learned potential PET-MAD, 64 runs (171 atoms): 2,115 to 7,243 s each on 4 vCPUs (AMD EPYC, Intel Xeon).", "r²SCAN relaxation, 126 runs (171 atoms): 145 to 894 s each on 16 vCPUs (AMD EPYC, Intel Xeon).", "HSE06 single point, 4 runs (171 atoms): 556 to 896 s each on 16 vCPUs (AMD EPYC, Intel Xeon)."]}